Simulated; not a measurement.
{"formula": "RuP2O7", "space_group": "P-1", "property": "Bader charges", "method": {"name": "r²SCAN, with Bader's analysis of the density", "program": "our DFT code", "known_error": "In our tests on over 100 crystals, our DFT code's and VASP's mean charges of an element differed by 0.01 e in the median, and by about 0.3 e at most, in perchlorates, where our DFT code's match a calculation with all the electrons."}, "notes": ["Sites are numbered by element in the order of the structure's list, and are given only where an element's atoms differ by 0.05 e or more.", "A Bader charge is not an oxidation state: in a salt it's usually smaller, and in an alloy it also counts how the atoms share the space.", "Our own script averages the atoms' charges, and gives any maximum of the density on a bond between two like atoms of a non-metal or metalloid to those atoms.", "The remaining notes are on the crystal's structure and ground state.", "r²SCAN can choose the wrong magnetic order, or give one to a crystal that really has none."], "caution": "The crystal's structure or ground state is in some doubt; see the notes after the results.", "values": {"mean_charges_e": {"Ru": 2.07, "P": 3.88, "O": -1.41}, "charges_of_unlike_sites_e": {"O1": -1.37, "O2": -1.39, "O3": -1.59, "O4": -1.36, "O5": -1.38, "O6": -1.38, "O7": -1.37}, "mean_basin_volumes_Å3": {"Ru": 10.5, "P": 2.8, "O": 14.9}}, "structure": {"cell": {"a": 4.809, "b": 6.881, "c": 7.978, "alpha": 91.79, "beta": 92.15, "gamma": 107.31}, "sites": [["Ru", "1a", 0, 0, 0], ["Ru", "1h", 0.5, 0.5, 0.5], ["P", "2i", 0.0387, 0.6478, 0.2692], ["P", "2i", 0.3829, 0.7457, 0.8135], ["O", "2i", 0.116, 0.3308, 0.571], ["O", "2i", 0.13, 0.8409, 0.1734], ["O", "2i", 0.1789, 0.5234, 0.8527], ["O", "2i", 0.1992, 0.8919, 0.8295], ["O", "2i", 0.3088, 0.5796, 0.3034], ["O", "2i", 0.3703, 0.2212, 0.0546], ["O", "2i", 0.4698, 0.7427, 0.6318]], "relaxed_in": "r²SCAN", "starting_structure": "a calculated one from the Open Quantum Materials Database"}, "ground_state": {"method": "r²SCAN", "program": "our DFT code", "energy_above_hull_meV_per_atom": 0, "magnetic_order": "antiferromagnetic"}, "notes_on_the_results": {"notes": ["The basins leave out 4% of the cell, where the density is under 0.001 electrons per bohr³.", "The remaining notes are on the crystal's structure and ground state.", "Without a U, the gap in r²SCAN of a compound with moments on an open d shell can be several times too narrow.", "The ground state leaves out spin–orbit coupling, which is strong on Ru, and can change or remove the moments, and with them the order and any gap."]}, "run_times": {"this_property": ["Our DFT code, r²SCAN single point with Bader charges (40 atoms, 80 k-points, spin-polarised): 78 s on 16 vCPUs (AMD EPYC)."]}}